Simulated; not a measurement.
{"formula": "LiRh(SO4)2", "space_group": "C2/m", "property": "orbital make-up of the electronic states", "method": {"name": "r²SCAN, with Löwdin's projections of the states", "program": "our DFT code", "known_error": "In our tests on 61 crystals, our DFT code and VASP agreed within 0.05 eV on a centre and 1 point on a share nine times in ten, but another choice of orbitals often changes a share by 10 to 60% of itself, and typically moves a centre by 0.1 eV, or by 0.3 for an early metal's d and 0.7 for a metal's p."}, "notes": ["Our DFT code projects the states on free atoms' orbitals, made orthogonal by Löwdin's method, and our own script averages over energy, so counts and shares are approximate.", "A shell's centre is the mean energy of the middle 80% of its filled states, over all its element's atoms, and its marks are the means around their 10% and 90% points. Its count includes its share of the bonds, so a formally empty shell has one too.", "What a shell has below the lowest energy that is counted, as in the 2s bands of N, O and F, is left out, so its count can be short.", "Energies are from the valence-band top, and states are counted down to −12 eV. A shell may have gaps between its marks, so its centre is a mean and needn't be a level. Weight in a distant band can pull a mark far out, and the centre too.", "The shares of the highest filled and the lowest empty state are means over any states that are degenerate with them. Those within 0.3 eV can differ, since a flatter band nearby can outweigh that state.", "The rest of the states lies in shells that aren't named, such as most elements' outer s, or in no orbital, as between the atoms. Most metals' empty p shells aren't projected on, so their neighbours' counts and shares take in part of that weight.", "The remaining notes are on the crystal's structure and ground state.", "In our tests on compounds of Rh, Ir, Pd, Pt or Au with oxygen or a halogen, the gap in r²SCAN was typically 30 to 50% narrower than HSE06's, which may itself be too wide."], "values": {"filled_shells": {"Rh 4d": {"electrons_per_atom": 7.3, "centre_eV": -2.06, "lower_mark_eV": -6.8, "upper_mark_eV": -0.2}, "S 3p": {"electrons_per_atom": 1.2, "centre_eV": -7.36, "lower_mark_eV": -8.5, "upper_mark_eV": -3.9}, "O 2p": {"electrons_per_atom": 4.9, "centre_eV": -4.21, "lower_mark_eV": -8.4, "upper_mark_eV": -1.5}}, "shares_within_0.3_eV_of_the_valence_band_top_percent": {"Rh 4d": 54, "O 2p": 44, "the rest": 2}, "shares_within_0.3_eV_of_the_conduction_band_bottom_percent": {"Rh 4d": 62, "O 2p": 22, "S 3p": 4, "the rest": 12}, "shares_of_the_highest_filled_state_percent": {"Rh 4d": 55, "O 2p": 43, "the rest": 1}, "shares_of_the_lowest_empty_state_percent": {"Rh 4d": 63, "O 2p": 20, "S 3p": 4, "the rest": 12}}, "structure": {"cell": {"a": 7.873, "b": 5.174, "c": 6.499, "beta": 92.01}, "sites": [["Li", "2a", 0, 0, 0], ["Rh", "2c", 0, 0, 0.5], ["S", "4i", 0.3473, 0, 0.2672], ["O", "4i", 0.2431, 0, 0.082], ["O", "4i", 0.254, 0, 0.4614], ["O", "8j", 0.0383, 0.2654, 0.7312]], "relaxed_in": "r²SCAN", "starting_structure": "a calculated one, made by putting other elements into a structure from the Materials Project or the Crystallography Open Database and relaxing it with the learned potential PET-OMat"}, "ground_state": {"method": "r²SCAN", "program": "our DFT code", "energy_above_hull_meV_per_atom": 0, "magnetic_order": "none"}, "run_times": {"this_property": ["Our DFT code, r²SCAN single point with density of states (12 atoms, 144 k-points, 1,521-point k-mesh for the density of states): 10 s on 16 vCPUs (AMD EPYC)."]}}